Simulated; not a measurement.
{"property": "XPS core-level shifts at a defect", "host": "α-quartz SiO₂", "formula": "SiO2", "space_group": "P3_221", "defect": "As on a site of Si next to Hf on a site of Si", "symbol": "As_Si–Hf_Si(+1)", "charge": 1, "series": ["Core-level shifts of As in α-quartz SiO₂", "Core-level shifts of Hf in α-quartz SiO₂", "Core-level shifts of the host's atoms around a guest on a site of Si next to Hf on a site of Si in α-quartz SiO₂"], "method": "Every value is calculated by DFT, and not measured, in the plane-wave PAW program VASP 6.6.1. The cell has 144 sites, on a lattice from r²SCAN in our DFT code, with one mean-value k-point, a cutoff of 410 eV and the PAW files As_GW, Hf_sv_GW, O and Si_GW. The start is the lowest state of this charge in an earlier search of many sites, shapes and spins, in r²SCAN and HSE06. Its relaxation is in the meta-GGA r²SCAN, as a closed shell. That state's bonds, charges and core levels are used to choose at most three atoms, within 5.5 Å of the defect. On that structure, r²SCAN, the screened hybrid HSE06 and the GGA PBEsol give each one's binding energy as the difference of two total energies (ΔSCF), without and with a whole core hole. Its electron leaves the cell, the valence electrons relax, and the atoms and the other core electrons are held. The hole has no spin, and there is no spin–orbit coupling. Such an energy holds a constant of the PAW file, so only its shift is given, from a reference in the same supercell. Our own code aligns each cell with the perfect one by its far atoms' core levels, and takes out the potential of a charged defect's images, as Kumagai and Oba's point charges (Phys. Rev. B 89, 195205) in the crystal's calculated static permittivity. Bader charges are from critic2, with the smooth valence density summed in the whole density's basins, so they can differ from all-electron ones. The warm-ups start from neutral atoms' density, which in a charged cell draws a harmless warning from VASP's mixer (BRMIX).", "definitions": "A positive shift is to a higher binding energy. It's that between two peaks of one sample, with one Fermi level, in the limit of few defects. A defect that moves the Fermi level also moves all the peaks together, which isn't counted. A charged defect's own potential is counted, with no screening by free carriers or by a nearby defect of the other sign. The initial-state part is from the Kohn–Sham core level in the ground state, and the screening part is the rest, which is negative where the electrons screen the hole better than at the reference. The final state is the one that an SCF with a closed shell reached, and there are no satellites, widths or intensities. Few atoms lie beside a dilute defect, so a shift doesn't show that its peak could be seen. A small v is a vacancy.", "lab_check": "This method missed its lab check, whose mark was a mean miss of 25%. On 36 shifts of a host's atom with one or two known bonds changed, r²SCAN's mean miss was 0.63 eV, or 56% of the measured shifts' mean size (59% in HSE06 and 52% in PBEsol). Of the 34 that were measured at 0.3 eV or more, it gave 33 the right sign and 1 almost no shift, but it gave the smaller shift of Si–H in silicon the wrong sign. All are lines of O, C, Si, Ge or As, so no metal's line was checked, and none was measured at a lone defect in a bulk crystal. They are of the same bond at a surface, at an interface or in a film, where its strain, screening and charge differ. Our shift was too large in 13 of the 14 where our defect was charged (mostly O–H), and too small in 15 of the 22 where it was neutral. On 6 shifts between two forms of a guest, mostly in heavily doped or implanted samples, r²SCAN's mean miss was 2.55 eV (89%), with every sign right. Most of that miss is from two shifts in SiO₂ between forms of opposite charge, which it made about 2.5 times too large.", "known_error": "In our tests in r²SCAN, a cell about twice as large moved 35 shifts at 16 charged defects by a mean 0.02 eV (1.5% of their mean size) and at most 0.08, and 12 shifts at 6 neutral ones by a mean 0.04 eV (6%) and at most 0.15, at a deep defect in silicon. A cutoff of 600 eV with harder PAW files for the light elements moved 20 shifts by a mean 0.01 eV (0.7%). Like atoms' core levels in the perfect cells differ by up to 0.04 eV, and mostly by under 0.01, so a shift of under 0.1 eV means little. Searching 61 defects again, with three times the random moves, found a lower state at 7 of their 183 stable charges (4%).", "notes": ["This PAW file for As freezes the shallow 3d shell that holds the hole, which can put its shifts off, above all beside O or F. ", "In our tests on a few gas molecules, this PAW file for Hf, with its frozen core, made Hf 4f shifts from the HfO₂ molecule's line about 0.3 eV (19%) larger than all-electron ΔSCF's in PySCF."], "lines": [{"line": "As 3d", "atom": "As1", "which": "the defect's own As", "neighbours_in_r²SCAN": "4 O at 1.67 to 1.68 Å", "Bader_charge_in_r²SCAN_e": 2.81, "against": "the line of As_Si(+1) in the same crystal", "shift_eV": {"r²SCAN": -0.33, "HSE06": -0.34, "PBEsol": -0.31}, "agreement_between_methods": "The three methods agree on the sign. They span 0.03 eV, or 9% of their mean size.", "parts_in_r²SCAN_eV": {"initial_state": -0.29, "screening": -0.04}, "alignment_and_images_included_in_r²SCAN_eV": 0.04, "reference_sites_in_r²SCAN": [{"neighbours": "4 O at 1.68 Å", "Bader_charge_e": 2.83}]}, {"line": "Hf 4f", "atom": "Hf2", "which": "the defect's own Hf", "neighbours_in_r²SCAN": "4 O at 1.90 to 1.99 Å", "Bader_charge_in_r²SCAN_e": 2.59, "against": "the line of Hf_Si(0) in the same crystal", "shift_eV": {"r²SCAN": 1.15, "HSE06": 1.16, "PBEsol": 1.13}, "agreement_between_methods": "The three methods agree on the sign. They span 0.03 eV, or 3% of their mean size.", "parts_in_r²SCAN_eV": {"initial_state": 1.18, "screening": -0.03}, "alignment_and_images_included_in_r²SCAN_eV": 0.73, "reference_sites_in_r²SCAN": [{"neighbours": "4 O at 1.92 to 1.93 Å", "Bader_charge_e": 2.58}]}, {"line": "O 1s", "atom": "O3", "which": "the O whose bonds the defect changes most, or one of several such, which is on or near a site of its own, 1.7 Å from the nearest part of the defect", "neighbours_in_r²SCAN": "1 As at 1.67 Å and 1 Hf at 1.99 Å", "Bader_charge_in_r²SCAN_e": -1.18, "against": "the line of O in the perfect crystal", "shift_eV": {"r²SCAN": 1.28, "HSE06": 1.36, "PBEsol": 1.24}, "agreement_between_methods": "The three methods agree on the sign. They span 0.12 eV, or 9% of their mean size.", "parts_in_r²SCAN_eV": {"initial_state": 2.13, "screening": -0.85}, "alignment_and_images_included_in_r²SCAN_eV": 0.79, "reference_sites_in_r²SCAN": [{"neighbours": "2 Si at 1.61 to 1.62 Å", "Bader_charge_e": -1.62}]}], "structure_in_r²SCAN": {"shape": "One As lies 0.30 Å from a 4-fold site of Si, with 4 O at 1.67 to 1.68 Å. One Hf lies on a 4-fold site of Si, with 4 O at 1.90 to 1.99 Å. Those two atoms are 3.35 Å apart.", "largest_force_eV_per_Å": 0.03, "triplet_above_the_closed_shell_at_this_structure_and_k_point_eV": 5.71, "nearest_and_most_shifted_atoms": {"columns": "atom, x, y and z (Å from the defect's middle), Bader charge (e), and initial-state shift (eV; As 3d, Hf 4f, O 1s and Si 2p) from its own site in the perfect crystal, or for one of the defect's own atoms from its reference", "rows": ["As1 -0.466 1.276 0.981 +2.81 -0.29", "Hf2 0.466 -1.276 -0.981 +2.59 +1.18", "O3 -0.688 0.159 -0.236 -1.18 +2.13", "O4 -0.966 2.754 0.358 -1.32 +2.47", "O5 1.147 1.385 1.443 -1.33 +2.49", "O6 -1.318 0.736 2.327 -1.33 +2.44", "O7 -0.636 -2.662 -1.680 -1.42 +0.48", "O8 1.609 -0.598 -2.355 -1.42 +0.50", "O9 1.612 -1.894 0.423 -1.42 +0.56", "Si10 -2.923 0.874 2.760 +3.22 +1.09", "Si11 -1.925 3.138 -0.977 +3.22 +1.22", "Si12 2.102 0.772 2.690 +3.23 +1.23", "Si13 -0.455 -3.739 -2.870 +3.22 +0.42", "Si14 2.151 -3.323 0.944 +3.22 +0.42", "Si15 2.150 0.832 -2.859 +3.22 +0.46", "O16 -3.741 1.317 1.450 -1.61 +1.02"]}, "references": {"As_Si(+1)": "One As lies on a 4-fold site of Si, with 4 O at 1.68 Å.", "Hf_Si(0)": "One Hf lies on a 4-fold site of Si, with 4 O at 1.92 to 1.93 Å."}, "primitive_cell_Å": ["4.9192 0.0000 0.0000", "-2.4596 4.2602 0.0000", "0.0000 0.0000 5.4160"], "supercell_matrix": [[-2, 1, 0], [-2, -3, 0], [2, 1, 2]], "nearest_image_Å": 13}, "run_times": ["r²SCAN relaxation in VASP, with core levels and a triplet's single point (144 atoms): 1,108 s on 16 vCPUs (AMD EPYC).", "r²SCAN relaxation of the perfect cell in VASP, with core levels and Bader charges (144 atoms): 271 s on 16 vCPUs (Intel Xeon).", "r²SCAN relaxation in VASP, with core levels, a triplet's single point and Bader charges, 2 runs (144 atoms): 820 to 1,133 s each on 16 vCPUs (AMD EPYC).", "r²SCAN single point in VASP, and its Bader charges in critic2, 4 runs (144 atoms): 191 to 269 s each on 16 vCPUs (AMD EPYC, Intel Xeon).", "r²SCAN single points without a core hole and with each, in VASP, from a semilocal warm-up, 4 runs (144 atoms): 248 to 866 s each on 16 vCPUs (AMD EPYC, Intel Xeon).", "HSE06 single point without a core hole, in VASP, from a semilocal warm-up, 4 runs (144 atoms): 596 to 861 s each on 16 vCPUs (AMD EPYC, Intel Xeon).", "HSE06 single point with a core hole, in VASP, from a semilocal warm-up, 6 runs (144 atoms): 546 to 1,044 s each on 16 vCPUs (AMD EPYC, Intel Xeon).", "PBEsol single points without a core hole and with each, in VASP, from a semilocal warm-up, 4 runs (144 atoms): 157 to 976 s each on 16 vCPUs (AMD EPYC).", "PBEsol single point without a core hole, in VASP, from a semilocal warm-up (144 atoms): 74 s on 16 vCPUs (Intel Xeon)."]}